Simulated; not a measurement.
{"formula": "Y2O3", "space_group": "Pbca", "property": "electric field gradients and quadrupole couplings", "method": {"name": "r²SCAN", "program": "dft", "known_error": "In our tests on 74 crystals, 83 quadrupole couplings of various elements lay typically 10% from the measured ones, and within 25% four times in five, though small ones can be far off."}, "notes": ["The gradients are for atoms at rest. Vzz is the tensor's principal value of largest size. A coupling is the size of eQVzz/h, for the isotope's tabulated quadrupole moment Q (Stone, IAEA, INDC(NDS)-0833, 2021). A site's number counts its element's sites in the structure's order.", "The remaining notes are on the crystal's structure and ground state.", "The gap in r²SCAN is typically 20 to 30% too narrow, by our tests."], "caution": "The crystal's structure or ground state is in some doubt; see the notes after the results.", "values": {"sites": {"Y1": {"Vzz_1e21_V_per_m2": 6.32, "asymmetry": 0.23}, "Y2": {"Vzz_1e21_V_per_m2": 7.81, "asymmetry": 0.33}, "O1": {"Vzz_1e21_V_per_m2": -0.97, "asymmetry": 0.62, "Vzz_axis": "at 27° to its shortest bond (to Y)", "isotope": "17O", "quadrupole_coupling_size_MHz": 0.602, "highest_NQR_line_MHz": 0.169}, "O2": {"Vzz_1e21_V_per_m2": -0.62, "asymmetry": 0.57, "Vzz_axis": "at 40° to its shortest bond (to Y)", "isotope": "17O", "quadrupole_coupling_size_MHz": 0.386, "highest_NQR_line_MHz": 0.11}, "O3": {"Vzz_1e21_V_per_m2": -1.11, "asymmetry": 0.43, "Vzz_axis": "at 33° to its shortest bond (to Y)", "isotope": "17O", "quadrupole_coupling_size_MHz": 0.688, "highest_NQR_line_MHz": 0.199}}}, "structure": {"cell": {"a": 5.775, "b": 5.945, "c": 16.665}, "sites": [["Y", "8c", 0.0022, 0.2079, 0.0705], ["Y", "8c", 0.0049, 0.2391, 0.8176], ["O", "8c", 0.1421, 0.6578, 0.5528], ["O", "8c", 0.1448, 0.1248, 0.2005], ["O", "8c", 0.2075, 0.5184, 0.875]], "relaxed_in": "r²SCAN", "starting_structure": "a calculated one from the Materials Project"}, "ground_state": {"method": "r²SCAN", "program": "dft", "energy_above_hull_meV_per_atom": 58, "magnetic_order": "none"}, "notes_on_the_results": {"notes": ["By Löwdin's projections, O1's p orbital along the axis of Vzz holds 1.69 electrons, and the two across it 1.67 each on average; O2's p orbital along the axis of Vzz holds 1.69 electrons, and the two across it 1.67 each on average; O3's p orbital along the axis of Vzz holds 1.69 electrons, and the two across it 1.67 each on average. These counts move charge from anions to cations, so they compare only between sites with like neighbours, and to about 0.03 electron. In our tests an imbalance of under 0.2 electron followed the gradient poorly.", "The remaining notes are on the crystal's structure and ground state.", "The crystal lies 58 meV per atom above another structure of this formula, a measured one (COD 1513300) in space group Ia-3."]}, "run_times": {"this_property": ["r²SCAN single point with electric field gradients (40 atoms, 80 k-points): 28 s on 16 vCPUs (Intel Xeon).", "r²SCAN single point (40 atoms, 80 k-points): 24 s on 16 vCPUs (Intel Xeon).", "Together these used 14 vCPU-minutes."]}}